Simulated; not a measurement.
{"formula": "LaMo(PO4)2", "space_group": "P-3m1", "property": "band gap", "method": {"name": "HSE06, without phonons or spin–orbit coupling", "program": "dft", "known_error": "In our one test on a magnet of a 4d or 5d metal HSE06's gap was about 2 eV wider than the measured one, and in 44 magnetic insulators of 3d metals it missed by 0.7 eV on average."}, "notes": ["Whether the gap is direct is judged in the zone of the magnetic cell, which is twice as large as the crystal's primitive cell and folds its bands.", "Excitations within a partly filled d shell can absorb light far below this gap.", "An atomic sphere holds only a third to three quarters of a 4d or 5d ion's spin.", "The remaining notes are on the crystal's structure and ground state.", "A non-collinear magnetic order, of which none was calculated, may be lower.", "The gap in r²SCAN+U may be too narrow, but a U on Mo or W can also open a gap in a crystal that is really a metal.", "r²SCAN+U can choose the wrong magnetic order, or give one to a crystal that really has none."], "caution": "Some of these results are doubtful; see the notes after them.", "values": {"band_gap_eV": 3.62, "gap_type": "indirect", "least_direct_gap_eV": 3.82, "sizes_of_the_largest_moments_within_atomic_spheres_μB": {"Mo": 1.74}}, "structure": {"cell": {"a": 5.149, "c": 7.054}, "sites": [["La", "1a", 0, 0, 0], ["Mo", "1b", 0, 0, 0.5], ["P", "2d", "1/3", "2/3", 0.2252], ["O", "2d", "1/3", "2/3", 0.0093], ["O", "6i", 0.1702, 0.8298, 0.2941]], "relaxed_in": "r²SCAN+U (U = 2.7 eV on Mo)", "starting_structure": "a calculated one from the Alexandria database"}, "ground_state": {"method": "r²SCAN+U", "program": "dft", "energy_above_hull_meV_per_atom": 49, "band_gap_eV": 3.7, "magnetic_order": "antiferromagnetic"}, "notes_on_the_results": {"notes": ["HSE06 can hold up moments and open a false gap in a compound of a 4d or 5d metal that is really a metal, as many ruthenates and molybdates are."]}, "run_times": {"this_property": ["HSE06 single point with band energies (24 atoms, 30 k-points, bands at 7 k-points, spin-polarised): 59 s on 16 vCPUs (AMD EPYC).", "PBEsol+U single point (24 atoms, 9 k-points, spin-polarised): 8 s on 4 vCPUs (AMD EPYC).", "HSE06 single point (24 atoms, 30 k-points, spin-polarised): 3.2 min on 16 vCPUs (AMD EPYC).", "Together these used 68 vCPU-minutes."]}}